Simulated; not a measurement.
{"formula": "La3NiZn", "space_group": "C2/m", "property": "plasma frequency and Fermi velocity", "method": {"name": "r²SCAN", "program": "The DFT code and BoltzTraP2 26.3.1", "known_error": "In our tests on 28 metals, its plasma frequencies missed the measured ones by 13% in the median and were mostly too high, most of all in the magnets Fe and FeSn, at 1.7 and 2.6 times the measured."}, "notes": ["BoltzTraP2 interpolated the bands from 1842 irreducible k-points. The sums over the Fermi surface are at 300 K, without spin–orbit coupling. The plasma frequency is Drude's, unscreened. All electrons are taken to have one mean free path λ, which isn't calculated. Correlations that make electrons heavier are left out."], "values": {"plasma_frequency_eV": 2.04, "rms_fermi_velocity_1e5_m_per_s": 2.32, "resistivity_times_mean_free_path_1e-16_ohm_m2": 29.6, "lowest_plasma_frequency_eV": 1.81, "highest_plasma_frequency_eV": 2.28, "resistivity_times_mean_free_path_along_best_axis_1e-16_ohm_m2": 25.0, "resistivity_times_mean_free_path_along_worst_axis_1e-16_ohm_m2": 34.4}, "structure": {"cell": {"a": 9.171, "b": 6.765, "c": 9.684, "beta": 119.93}, "sites": [["La", "4i", 0.1009, 0, 0.3161], ["La", "4i", 0.3003, 0, 0.6972], ["La", "4i", 0.2733, 0, 0.0863], ["Ni", "4g", 0, 0.3007, 0], ["Zn", "4h", 0, 0.3184, 0.5]], "relaxed_in": "r²SCAN", "starting_structure": "a calculated one from the Alexandria database"}, "ground_state": {"method": "r²SCAN", "program": "dft", "energy_above_hull_meV_per_atom": 24, "magnetic_order": "none"}, "notes_on_the_results": {"notes": ["The plasma frequency is 2.28 eV along b, 2.00 at 13° from the normal to the ab plane and 1.81 at 13° from a, with a root mean square of 2.04. On their own k-mesh, these sums have 0.77 states per eV and atom at the Fermi level.", "The resistivity times λ is 25.0 × 10⁻¹⁶ Ω m² along b, 31.0 at 14° from the normal to the ab plane and 34.4 at 14° from a, with a harmonic mean of 29.6."]}, "run_times": {"this_property": ["r²SCAN single point with band energies, 8 runs (10 atoms, 180 k-points): from 19 s (bands at 86 k-points) to 68 s (bands at 921 k-points) on 16 vCPUs (AMD EPYC), summing to 4.9 min.", "BoltzTraP2, band interpolation and Boltzmann transport, 4 runs (10 atoms, 7 bands): from 3 s (86 irreducible k-points) to 19 s (1,842 irreducible k-points) on 4 vCPUs (AMD EPYC), summing to 32 s.", "Together these used 80 vCPU-minutes."]}}